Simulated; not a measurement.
{"formula": "CuAu2", "space_group": "C2/m", "property": "Bader charges", "method": {"name": "r²SCAN, with Bader's analysis of the density", "program": "our DFT code", "known_error": "In our tests on over 100 crystals, our DFT code's and VASP's mean charges of an element differed by 0.01 e in the median, and by about 0.3 e at most, in perchlorates, where our DFT code's match a calculation with all the electrons."}, "notes": ["Sites are numbered by element in the order of the structure's list, and are given only where an element's atoms differ by 0.05 e or more.", "A Bader charge is not an oxidation state: in a salt it's usually smaller, and in an alloy it also counts how the atoms share the space.", "Our own script averages the atoms' charges, and gives any maximum of the density on a bond between two like atoms of a non-metal or metalloid to those atoms.", "Electrons between the atoms, as in an electride, count as an atom's unless the density has a maximum there.", "The values leave out spin–orbit coupling."], "caution": "The crystal's structure or ground state is in some doubt; see the notes after the results.", "structure": {"cell": {"a": 9.434, "b": 2.857, "c": 7.576, "beta": 113.75}, "sites": [["Cu", "4i", 0.185, 0, 0.0877], ["Au", "4i", 0.1654, 0, 0.5918], ["Au", "4i", 0.4993, 0, 0.2113]], "relaxed_in": "r²SCAN", "starting_structure": "a calculated one from the Alexandria database"}, "values": {"mean_charges_e": {"Cu": 0.33, "Au": -0.16}, "charges_of_unlike_sites_e": {"Au1": -0.11, "Au2": -0.22}, "mean_basin_volumes_Å3": {"Cu": 11.1, "Au": 17.8}}, "ground_state": {"method": "r²SCAN", "program": "our DFT code", "energy_above_hull_meV_per_atom": 17, "magnetic_order": "none"}, "notes_on_the_results": {"notes": ["The remaining notes are on the crystal's structure and ground state.", "The crystal lies 17 meV per atom above another structure of this formula, one from Alexandria in space group I4/mmm."]}, "run_times": {"this_property": ["Our DFT code, r²SCAN single point with Bader charges (6 atoms, 972 k-points): 78 s on 4 vCPUs (Intel Xeon)."]}}